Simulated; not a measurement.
{"formula": "LaCeBr6", "space_group": "Amm2", "property": "refractive index and optical absorption", "method": {"name": "r²SCAN+rVV10 by independent particles, moved to HSE06's gap, without excitons, local fields, phonons or spin–orbit coupling", "program": "dft", "known_error": "We have no test on magnets, and in our tests on 54 other crystals with direct gaps over 1.2 eV, it missed the refractive index measured below the gap by 3% on average."}, "notes": ["Spin–orbit coupling, which is left out, splits a partly filled f shell, and may change the gap and this spectrum markedly.", "The onsets share the error of HSE06's gap. We have no test on such magnets, and in our tests on 44 magnetic insulators of 3d metals HSE06 missed the measured gap by 0.7 eV on average.", "The remaining notes are on the crystal's structure and ground state.", "r²SCAN leaves the 4f electron of trivalent Ce at the Fermi level, which can make an insulator a metal. A partly filled 4f shell has several states in r²SCAN, and a calculation can end in one that is up to 0.1 eV per atom above the lowest.", "r²SCAN+rVV10 can choose the wrong magnetic order, or give one to a crystal that really has none."], "caution": "Some of these results are doubtful; see the notes after them.", "values": {"refractive_index_at_long_wavelengths": 1.89, "electronic_permittivity": 3.58, "refractive_index_at_589_nm": 1.92, "refractive_index_at_589_nm_by_polarisation": {"along a": 1.92, "along b": 1.96, "along c": 1.88}, "birefringence_at_long_wavelengths": 0.079, "birefringence_at_589_nm": 0.084, "abbe_number": 44, "onset_of_direct_absorption_at_1_per_μm_eV": 4.77, "onset_above_band_gap_eV": 0.96, "onset_of_direct_absorption_at_10_per_μm_eV": 6.41, "direct_absorption_at_589_nm_per_μm": 0, "efficiency_of_an_ideal_solar_cell_0.5_μm_thick_by_direct_absorption_percent": 0.0}, "structure": {"cell": {"a": 9.235, "b": 4.221, "c": 12.494}, "sites": [["La", "2a", 0, 0, 0], ["Ce", "2b", 0.5, 0, 0.4889], ["Br", "2a", 0, 0, 0.6671], ["Br", "2b", 0.5, 0, 0.8247], ["Br", "4c", 0.1872, 0, 0.3879], ["Br", "4c", 0.3153, 0, 0.1011]], "relaxed_in": "r²SCAN+rVV10", "starting_structure": "a calculated one from the Open Quantum Materials Database"}, "ground_state": {"method": "r²SCAN+rVV10", "program": "dft", "energy_above_hull_meV_per_atom": 10, "magnetic_order": "antiferromagnetic", "kind_of_order_is_decided_in_this_method": false}, "notes_on_the_results": {"notes": ["Every transition is moved up by 2.97 eV, which makes the least direct gap 4.03 eV, as in HSE06. The band gap in HSE06 is 3.81 eV, and without phonons nothing is absorbed between the two.", "The transition across r²SCAN+rVV10's least direct gap is forbidden or nearly so: its Kane energy 2|p|²/m is under 0.01 eV. No transition at that point up to 3.0 eV higher has a mean Kane energy of 1 eV.", "Direct absorption that is under 1 per μm, but can still matter in a thick piece, begins at the least direct gap of 4.03 eV.", "Some polarisation reaches 1 per μm at 4.76 eV, but from 5.00 to 5.27 eV none does, and only at 5.54 eV do they all. By axis, it is first reached at 5.28 eV along a, 4.76 eV along b and 5.54 eV along c. In between, the strongest absorption falls back to 0.06 per μm, at 5.05 eV.", "Up to 11 eV, the mean ε₂, smoothed by 0.1 eV, has a peak of 7.5 at 9.7 eV.", "The shift exceeds the gap that it corrects, so the strength of the absorption near the edge is uncertain. Where that absorption is strong, the index is uncertain too, even at long wavelengths. In a magnet one shift for all transitions is crude, and those within an ion's own shell, which colour many such crystals, are missing. Its magnetic order, with its orbitals, has less symmetry than the given structure, and so adds to any difference between polarisations. Domains, or warmth, would average that part out. Local fields would lower the index and the absorption most for light polarised perpendicular to its layers. In our tests on four layered semiconductors, that index less the one within the layers was 0.2 to 0.6 too high, so a large birefringence may be half the real one, and a small one many times too small or of the wrong sign. r²SCAN+rVV10 misplaces the f levels of La and Ce, so the transitions from or to them are unreliable.", "A weaker band lies below the main absorption, and the onset at 1 per μm may be either's.", "The remaining notes are on the crystal's structure and ground state.", "The magnetic order is undecided, since the states that were compared may fill their orbitals differently.", "Beside the open 4f shell of trivalent Ce, the gap in r²SCAN+rVV10 usually opens at the 4f levels, and one of this size was typically a third of HSE06's in our tests."]}, "run_times": {"this_property": ["HSE06 single point with band energies (32 atoms, 9 k-points, bands at 5 k-points, spin-polarised): 99 min on 32 vCPUs (Intel Xeon).", "r²SCAN+rVV10 single point with independent-particle optics, with its SCF unconverged, 4 runs (32 atoms, 60 k-points, spin-polarised): from 22 min to 45 min (both of those: 1 k-point for the optics, 147 empty bands) on 16 vCPUs (Intel Xeon), summing to 2.2 h.", "r²SCAN+rVV10 single point with independent-particle optics, 2 runs (32 atoms, 60 k-points, spin-polarised): 14 min (1 k-point for the optics, 147 empty bands) and 1.9 h (266 empty bands, k·p interpolation between the k-points) on 32 vCPUs (Intel Xeon).", "Together these used 157 vCPU-hours."]}}